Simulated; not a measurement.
{"formula": "VO", "space_group": "Pmmn", "property": "relaxed structure and ground state", "method": {"name": "r²SCAN+U (U = 1 eV on V)", "program": "dft", "in_general": "The crystal is relaxed with density functional theory in a plane-wave PAW code, using r²SCAN+U, with spin. That is r²SCAN, a meta-GGA functional, with Dudarev's U of 1.4 eV on Ti, 1 eV on V, 1 eV on Cr, 1.7 eV on Mn, 2.5 eV on Fe, 2.3 eV on Co, 2.4 eV on Ni, 2.7 eV on Mo and 3 eV on W. DFT starts from a learned potential's guess (PET-MAD or PET-OMat) where that lies near the starting structure, and from the starting structure too where the guess goes far. A few collinear magnetic orders are tried wherever a moment survives, and the relaxation keeps the starting symmetry unless such an order, or an order of the orbitals, lowers it. All this is at 0 K, for perfectly ordered crystals, without zero-point energy, spin–orbit coupling or long-range dispersion forces. Each U acts on the metal's d orbitals, made orthogonal to its neighbours' orbitals. Shinagawa et al. fitted the values to oxides' enthalpies and cathodes' voltages (2026, arXiv:2611.35542), and we refitted V's and Fe's to measured enthalpies, since theirs act on other orbitals and are too strong on these. With a U the d electrons can settle in several states. So where a magnetic ion's electrons have a choice of orbitals, or a magnet has little or no gap, the DFT code searches for the lowest state within the cell. Where its orbitals have less symmetry than the crystal, the atoms are free to follow. Bonding puts some charge into orbitals that are formally empty, most often under 0.4 of an electron for each orbital and spin, but up to about 0.75 in those that point at the anions around trivalent or tetravalent Mn or Ni. So a d shell's printed occupations add up to more than its ion's count, by about 0.3 for a divalent ion in an oxide, 1 for a trivalent one, 2 for a tetravalent one, and 2 to 4.5 where it is formally empty.", "caveats": ["The reference energies of O₂, F₂, Cl₂ and each metal with a U, and most values of U, were fitted to measured formation enthalpies, which may have included this crystal's.", "Real VO has many of both its V and its O sites empty. This is the ideal structure, with none empty."]}, "structure": {"origin_choice": 2, "cell": {"a": 3.149, "b": 4.299, "c": 2.958}, "sites": [["V", "2a", 0.25, 0.25, 0.2146], ["O", "2b", 0.25, 0.75, 0.2819]], "relaxed_in": "r²SCAN+U (U = 1 eV on V)", "starting_structure": "a calculated one from the Materials Project", "before_relaxation": {"space_group": "Fm-3m", "cell": {"a": 4.419}, "sites": [["V", "4a", 0, 0, 0], ["O", "4b", 0.5, 0.5, 0.5]]}}, "values": {"volume_Å3_per_atom": 10.01, "density_g_per_cm3": 5.55, "formation_energy_eV_per_atom": -2.125, "band_gap_eV": 2.28, "least_direct_gap_eV": 2.69, "magnetic_order": "antiferromagnetic", "net_spin_moment_μB_per_formula_unit": 0.0, "largest_atomic_spin_moment_μB": 2.17}, "notes_on_the_results": {"notes": ["Relaxed VO: space group Pmmn, 4 atoms in the primitive cell, 10.01 Å³ per atom, 5.55 g/cm³", "The crystal began in space group Fm-3m with 2 atoms in the primitive cell, and lost some of that symmetry.", "Neighbours: V has 6 O (2 at 2.15, 2 at 2.16 and 2 at 2.17 Å) [VO₆ octahedron, angles 86 to 94°]. O has 6 V (2 at 2.15, 2 at 2.16 and 2 at 2.17 Å). The shortest V–V distance is 2.95 Å.", "Formation energy: −2.125 eV per atom, from V's fitted energy and O₂'s fitted energy.", "Magnetism: antiferromagnetic, with no net moment. Spins are opposed in all of the V–V pairs at 2.95 Å and in none at 3.15 Å. The spins form (001) layers 1.3 to 1.7 Å apart, two up and two down. In the usual cubic axes of the undistorted crystal, they are (110) layers. The pairs that O bridges at over 140° are V–O–V at 4.30 Å (169°), all parallel; and V–O–V at 4.32 Å (180°), all opposed. The moments within atomic spheres, whose radii are about 0.4 of each atom's shortest bond and so grow with it, are V ±2.17 μB.", "This is the lowest state found from nine collinear starts. On the structure relaxed from parallel spins, rougher runs with fewer k-points give the states these energies in meV per V, by the share of V–V pairs that are opposed: 2/3 at 3.10 Å and 1/3 at 4.39 Å, −292; 2/3 at 3.10 Å and none at 4.39 Å, −274; 7/12 at 3.10 Å and half at 4.39 Å, −263; half at 3.10 Å and all at 4.39 Å, −245; this order (half at 3.10 Å and 2/3 at 4.39 Å), −241; parallel, 0. With each relaxed and with the full k-points, this state lies 329 meV per V below parallel spins. The order that is lowest in the list was relaxed too, and ended clearly higher. The list leaves out further states, from −163 up.", "Occupations of the d shells' natural orbitals, out of 1 for each spin, with U = 1 eV on V: V, majority 0.97 × 2, 0.96, 0.15 × 2 and minority 0.12 × 2, 0.08, 0.07 × 2.", "Band gap (r²SCAN+U): 2.28 eV, indirect. The least direct gap is 2.69 eV. That is in the zone of the magnetic cell, which is twice as large as the crystal's primitive cell and folds its bands."]}, "run_times": {"this_calculation": ["The learned potential PET-OMat, first guess at the structure, which DFT may not use (2 atoms): 6 s on 4 vCPUs (AMD EPYC).", "r²SCAN+U single point, 15 runs: from 2 s (2 atoms, 8×8×8 k-mesh, light settings) to 21 s (8 atoms, 432 k-points, spin-polarised) on 4 vCPUs (Intel Xeon), summing to 89 s.", "r²SCAN+U relaxation, 7 runs (spin-polarised): from 4 s (4 atoms, 196 k-points, 2 steps) to 24 s (8 atoms, 108 k-points, 7 steps) on 4 vCPUs (Intel Xeon), summing to 1.8 min.", "r²SCAN+U relaxation (8 atoms, 120 k-points, spin-polarised, 7 steps): 28 s on 16 vCPUs (Intel Xeon).", "r²SCAN+U single point with band energies (8 atoms, 432 k-points, bands at 151 k-points, spin-polarised): 9 s on 16 vCPUs (Intel Xeon).", "r²SCAN+U single point with band energies, 2 runs (8 atoms, 432 k-points, spin-polarised): 20 s (bands at 7 k-points) and 31 s (bands at 28 k-points) on 4 vCPUs (Intel Xeon).", "Together these used 27 vCPU-minutes."]}}